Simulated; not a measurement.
{"formula": "TlPuO(AsO4)", "space_group": "C2/c", "property": "electric field gradients and quadrupole couplings", "method": {"name": "r²SCAN+U (U = 1 eV on Pu)", "program": "dft", "known_error": "In our tests on 74 crystals, none a known magnet or with a U, 83 quadrupole couplings lay typically 10% from the measured ones, but small ones can be far off, and in four salts with nearly degenerate d orbitals Fe's Mössbauer splittings were mostly 1.6 to 3 times too large."}, "notes": ["The gradients are for atoms at rest. Vzz is the tensor's principal value of largest size. A coupling is the size of eQVzz/h, for the isotope's tabulated quadrupole moment Q (Stone, IAEA, INDC(NDS)-0833, 2021). A site's number counts its element's sites in the structure's order.", "Spin–orbit coupling is left out, which can move the gradients at and beside Tl and Pu. In our tests it moved some heavy elements' by next to nothing, and Bi's in Bi₂Se₃ by over half.", "We haven't compared a gradient at Tl with measurement, so the known error doesn't cover it.", "The gradients are those of the magnetic state, whose order, uneven filling of the orbitals or slight distortion can give a site a gradient or an asymmetry that the structure's symmetry forbids. Where it makes a site's atoms differ, the largest is given. An NQR line leaves out the hyperfine field of that order, which would split it.", "The remaining notes are on the crystal's structure and ground state.", "r²SCAN+U can choose the wrong magnetic order, or give one to a crystal that really has none."], "caution": "The crystal's structure or ground state is in some doubt; see the notes after the results.", "structure": {"cell": {"a": 7.509, "b": 10.021, "c": 7.969, "beta": 116.46}, "sites": [["Tl", "4e", 0, 0.3296, 0.25], ["Pu", "4a", 0, 0, 0], ["As", "4e", 0, 0.6888, 0.25], ["O", "4e", 0, 0.0664, 0.25], ["O", "8f", 0.0849, 0.2129, 0.6267], ["O", "8f", 0.1843, 0.411, 0.8983]], "relaxed_in": "r²SCAN+U (U = 1 eV on Pu)", "starting_structure": "a calculated one from the Alexandria database"}, "values": {"sites": {"Tl": {"Vzz_1e21_V_per_m2": -11.8, "asymmetry": 0.79}, "Pu": {"Vzz_1e21_V_per_m2": null}, "As": {"Vzz_1e21_V_per_m2": 1.63, "asymmetry": 0.21, "Vzz_axis": "at 86° to its shortest bond (to O)", "isotope": "75As", "quadrupole_coupling_size_MHz": 12.3, "highest_NQR_line_MHz": 6.18}, "O1": {"Vzz_1e21_V_per_m2": -2.58, "asymmetry": 0.2, "isotope": "17O", "quadrupole_coupling_size_MHz": 1.59, "highest_NQR_line_MHz": 0.475}, "O2": {"Vzz_1e21_V_per_m2": 12.6, "asymmetry": 0.09, "isotope": "17O", "quadrupole_coupling_size_MHz": 7.78, "highest_NQR_line_MHz": 2.33}, "O3": {"Vzz_1e21_V_per_m2": 13.1, "asymmetry": 0.04, "isotope": "17O", "quadrupole_coupling_size_MHz": 8.12, "highest_NQR_line_MHz": 2.43}}}, "ground_state": {"method": "r²SCAN+U", "program": "dft", "energy_above_hull_meV_per_atom": 38, "magnetic_order": "ferromagnetic", "kind_of_order_is_decided_in_this_method": false}, "notes_on_the_results": {"notes": ["In 10²¹ V/m², Vzz comes out as +47.0 (asymmetry 0.31) at Pu. That isn't given as a value, since the f shell may be partly filled, and this calculation can't be relied on for which of its orbitals are filled.", "By Löwdin's projections, As's p orbital along the axis of Vzz holds 0.66 electrons, and the two across it 0.65 each on average. These counts move charge from anions to cations, so they compare only between sites with like neighbours, and to about 0.03 electron. In our tests an imbalance of under 0.2 electron followed the gradient poorly.", "The remaining notes are on the crystal's structure and ground state.", "The ground state's moments on plutonium are the spins alone, without the orbital moments that spin–orbit coupling brings. The real moments on plutonium, and their order, may be quite different, or they may vanish.", "The magnetic order is undecided, since the lowest states are too close to rank with confidence.", "The electrons with a U may settle in several states, and this is the lowest that a search found in this cell."]}, "run_times": {"this_property": ["r²SCAN+U single point with electric field gradients (16 atoms, 180 k-points, spin-polarised): 62 s on 16 vCPUs (Intel Xeon).", "r²SCAN+U single point (16 atoms, 180 k-points, spin-polarised): 59 s on 16 vCPUs (Intel Xeon).", "Together these used 32 vCPU-minutes."]}}